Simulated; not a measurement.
{"title": "Cd in place of In, by its depth in InP(110)", "sort": "surface segregation", "process": "epitaxy on InP from the vapour, or its doping, pretreatment or contamination", "equation": "Cd (deep) + In (shallow) → Cd (shallow) + In (deep)", "surface": "InP(110): unreconstructed, and the face of cleavage rather than the usual one of growth. It is clean.", "series": [{"series": "surface segregation, as the dopant changes (its sublattice: cation sites; crystal: InP; face: (110); cover: none)", "what_changes": "the dopant", "here": "Cd"}, {"series": "surface segregation, as the face changes (dopant: Cd; its sublattice: cation sites; crystal: InP; cover: none)", "what_changes": "the face", "here": "(110)"}, {"series": "surface segregation, as the crystal changes (dopant: Cd; its sublattice: cation sites; face: (110); cover: none)", "what_changes": "the crystal", "here": "InP"}], "method": {"slab": "The slab has 9 atomic layers, and was built at the bulk's r²SCAN+rVV10 lattice constants. Its lowest layer is held, as is the underside's ending of H. The top's reconstruction and cover were chosen, and weren't tested against others. The dopant was relaxed from the lattice's sites. No other form, such as an interstitial, was searched for. For this record DFT relaxed all but the 24 held atoms of the slab's 120 (CdIn₅₃P₅₄H₁₂), in a periodic cell of 12.49 by 11.77 Å at 90° (1.47 nm²) that is 30 Å high.", "dft": "Plane-wave PAW DFT in our DFT code, with a cutoff of 510 eV (around which the plane waves fade out), a 2×2 mesh of k-points shifted from Γ by 0.5 and 0.5 of a step, Gaussian smearing of 0.02 eV and a dipole correction. Structures were converged on r²SCAN+rVV10's own forces, to 0.03 eV/Å unless a doubt says otherwise, by our optimiser, in which a learned potential only chooses the next point. Each energy is then a single point with a search for lower electronic states, magnetic ones included. The values in HSE06-D3(BJ), rev-vdW-DF2 and RPBE are such single points on r²SCAN+rVV10's structures, and not those methods' own minima or saddles. RPBE has no dispersion term, so can put a state that dispersion binds, as it does a large adsorbed molecule, far too high.", "search": "Each slab was relaxed by DFT from the built lattice, with no search for rebuilt forms, so a lower form may exist."}, "known_errors": ["This sort of step missed our check against measurements. Against 6 measured segregation enthalpies on Si(001) and Ge(001), r²SCAN+rVV10 was off by 0.29 eV on average (53% of their mean size), and too low in 4. On the same structures the error was 0.30 eV (53%) in HSE06-D3(BJ), 0.26 eV (47%) in rev-vdW-DF2, 0.28 eV (51%) in RPBE. Of 9 differences over 0.3 eV between those cases, r²SCAN+rVV10 had the right sign in 8, and was off by 0.39 eV (72%) on average. The references are all one laboratory's, from growth that may not have reached equilibrium, and no compound was checked.", "On our structures, mostly of non-metals, VASP's single points repeated 133 of r²SCAN+rVV10's barriers to 0.008 eV on average (1% of their mean size), and 159 reaction energies to 0.012 eV (1%). A finer k-mesh moved such values by under 0.01 eV on average (under 1%), and by 0.17 eV at most.", "Segregation energies can depend more on the k-mesh than that average, where the dopant gives a carrier. A dopant can also give its carrier to the surface's own states, and its energy then needn't have levelled off by the deep reference's layer.", "Energies are electronic ones, extrapolated to no smearing, with no zero-point, thermal or entropy terms and no spin–orbit coupling. They hold for this slab and coverage, and the slab's size wasn't varied for this case."], "values": [{"quantity": "segregation energy to the top atomic layer", "definition": "The neutral slab's energy with the Cd atom there, less that with it in the sixth atomic layer, so it's negative where the shallower site is favoured. There is one Cd atom to 147 Å² of the face, so neither state is the dilute bulk's.", "eV": {"r²SCAN+rVV10": -0.34, "HSE06-D3(BJ)": -0.57, "rev-vdW-DF2": -0.14, "RPBE": -0.18}, "agreement": "The slab's 3 methods with dispersion agree on the sign, and span 0.43 eV, or 126% of r²SCAN+rVV10's value. RPBE, without dispersion, has the same sign as r²SCAN+rVV10."}, {"quantity": "segregation energy to the second atomic layer", "definition": "As for the value before, at this site.", "eV": {"r²SCAN+rVV10": -0.01, "HSE06-D3(BJ)": -0.04, "rev-vdW-DF2": 0.01, "RPBE": 0.01}, "agreement": "The slab's 3 methods with dispersion lie on both sides of zero, and span 0.05 eV."}, {"quantity": "segregation energy to the third atomic layer", "definition": "As for the value before, at this site.", "eV": {"r²SCAN+rVV10": -0.04, "HSE06-D3(BJ)": -0.06, "rev-vdW-DF2": -0.01, "RPBE": 0.01}, "agreement": "The slab's 3 methods with dispersion agree on the sign, and span 0.05 eV."}, {"quantity": "segregation energy to the fourth atomic layer", "definition": "As for the value before, at this site.", "eV": {"r²SCAN+rVV10": -0.01, "HSE06-D3(BJ)": -0.02, "rev-vdW-DF2": 0.0, "RPBE": 0.0}, "agreement": "The slab's 3 methods with dispersion span 0.02 eV."}], "notes": ["HSE06-D3(BJ)'s values are less sure, since the program warned of the state “Cd in the second atomic layer”, the state “Cd in the third atomic layer”, the state “Cd in the fourth atomic layer” and the state “Cd in the sixth atomic layer” (gap may close)."], "states": {"about": "All of these are r²SCAN+rVV10's, unless a key names another method. An atom's number is its place in the cell, and a bonded neighbour is any atom within about 1.3 times the sum of the covalent radii, which at a saddle can be a mere contact. Atoms' moments are Hirshfeld's. A slab's gap and edges are those of the whole thin slab at its k-points, surface states and underside included, so they aren't the material's own. Those points omit Γ, so they can overstate even the slab's gap, and serve only to compare states. The dipole is the whole cell's, and is positive where its positive end is on top.", "each": [{"state": "Cd in the top atomic layer", "formula": "CdIn₅₃P₅₄H₁₂", "forms_relaxed_by_dft": 1, "bonded_neighbours_Å": {"Cd8": "P4 2.46, P20 2.50, P5 2.59"}, "bader_charges_e": {"Cd8": 0.58}, "moments_muB": {"cell": 1.0, "P5": 0.66}, "gap_eV": {"r²SCAN+rVV10": 0.65, "HSE06-D3(BJ)": 1.07}, "band_edges_from_the_vacuum_eV": {"r²SCAN+rVV10": {"highest_filled": -5.5, "lowest_empty": -4.85}, "HSE06-D3(BJ)": {"highest_filled": -5.68, "lowest_empty": -4.61}}, "dipole_e_Å": -0.01, "positions_Å": "P4 1.96 4.03 24.41; P5 6.19 4.48 24.01; Cd8 3.82 5.47 23.70; P20 4.18 7.26 21.99"}, {"state": "Cd in the second atomic layer", "formula": "CdIn₅₃P₅₄H₁₂", "forms_relaxed_by_dft": 1, "bonded_neighbours_Å": {"Cd16": "P13 2.57, P14 2.57, P4 2.58, P28 2.62"}, "bader_charges_e": {"Cd16": 0.6}, "moments_muB": {"cell": 0.97}, "gap_eV": {"r²SCAN+rVV10": 0.06, "HSE06-D3(BJ)": 0.15}, "band_edges_from_the_vacuum_eV": {"HSE06-D3(BJ)": {"highest_filled": -5.82, "lowest_empty": -5.67}}, "dipole_e_Å": -0.2, "positions_Å": "P4 2.08 4.31 24.41; P13 0.03 1.44 21.98; P14 4.13 1.44 21.98; Cd16 2.08 2.96 22.21; P28 2.08 4.32 19.96"}, {"state": "Cd in the third atomic layer", "formula": "CdIn₅₃P₅₄H₁₂", "forms_relaxed_by_dft": 1, "bonded_neighbours_Å": {"Cd32": "P44 2.54, P29 2.56, P28 2.56, P20 2.56"}, "bader_charges_e": {"Cd32": 0.62}, "moments_muB": {"cell": 0.85}, "gap_eV": {"r²SCAN+rVV10": 0.04, "HSE06-D3(BJ)": 0.11}, "band_edges_from_the_vacuum_eV": {"HSE06-D3(BJ)": {"highest_filled": -5.73, "lowest_empty": -5.62}}, "dipole_e_Å": -0.11, "positions_Å": "P20 4.16 7.34 21.97; P28 2.08 4.33 19.93; P29 6.24 4.33 19.93; Cd32 4.16 5.82 19.91; P44 4.16 7.28 17.83"}, {"state": "Cd in the fourth atomic layer", "formula": "CdIn₅₃P₅₄H₁₂", "forms_relaxed_by_dft": 1, "bonded_neighbours_Å": {"Cd40": "P28 2.54, P38 2.55, P37 2.55, P52 2.56"}, "bader_charges_e": {"Cd40": 0.63}, "moments_muB": {"cell": 0.7}, "gap_eV": {"r²SCAN+rVV10": 0.03, "HSE06-D3(BJ)": 0.1}, "dipole_e_Å": -0.06, "positions_Å": "P28 2.08 4.33 19.95; P37 0.01 1.40 17.81; P38 4.16 1.40 17.81; Cd40 2.08 2.88 17.86; P52 2.08 4.32 15.74"}, {"state": "Cd in the sixth atomic layer", "formula": "CdIn₅₃P₅₄H₁₂", "forms_relaxed_by_dft": 1, "bonded_neighbours_Å": {"Cd64": "P52 2.55, P62 2.55, P61 2.55, P76 2.55"}, "bader_charges_e": {"Cd64": 0.63}, "moments_muB": {"cell": 0.68}, "gap_eV": {"r²SCAN+rVV10": 0.03, "HSE06-D3(BJ)": 0.09}, "dipole_e_Å": 0.05, "positions_Å": "P52 2.08 4.33 15.75; P61 0.01 1.39 13.67; P62 4.16 1.39 13.67; Cd64 2.08 2.87 13.66; P76 2.08 4.32 11.56"}]}, "run_times": ["r²SCAN+rVV10 relaxation in our DFT code, with the learned potential PET-MAD choosing the steps, 5 runs (120 atoms): 384 to 1,030 s each on 16 vCPUs (AMD EPYC, Intel Xeon).", "r²SCAN+rVV10 single point in our DFT code, with a search for lower electronic states, 5 runs (120 atoms): 247 to 671 s each on 16 vCPUs (AMD EPYC, AMD EPYC 9755, Intel Xeon).", "rev-vdW-DF2 single point in our DFT code, with a search for lower electronic states, 5 runs (120 atoms): 214 to 511 s each on 16 vCPUs (AMD EPYC, AMD EPYC 9755, Intel Xeon, Intel Xeon 6975P-C).", "RPBE single point in our DFT code, with a search for lower electronic states, 5 runs (120 atoms): 190 to 477 s each on 16 vCPUs (AMD EPYC, Intel Xeon, Intel Xeon 6975P-C).", "HSE06-D3(BJ) single point in our DFT code, with a search for lower electronic states, 5 runs (120 atoms): 29 to 37 s each on one H100."]}